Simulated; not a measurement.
{"material": "amorphous SiO₂/largely crystalline HfO₂ with an oxide layer of 75% Ba and 25% Rb", "family": "dipole layers between amorphous silica and largely crystalline hafnia", "design": {"dopant": "Ba", "codopant": "Rb", "share": 25}, "added_cations_1e14_per_cm2": {"Ba": 5.44, "Rb": 1.81}, "method": "Learned potentials made this structure. NEP89 quenched the two films, and PET-MAD relaxed them, and then, with every mass set to 25 u, melted the middle of the stack at 5000 K, held it at 3200 K for 4.5 ps, cooled it to 1400 K in 9 ps and then to 100 K, and relaxed it. r²SCAN at 500 eV (PAW, Γ point, dipole correction) then relaxed it for up to 12 steps, towards 0.12 eV/Å. Atoms tagged 0 stayed where the potentials put them, and those tagged 2 moved as one body. The undoped stacks' and crystalline oxides' values were calculated beforehand in the DFT code, with the same PAW files. A threshold shift is the vacuum step of a blank, which is the same stack with a layer of HfO₂, less this stack's.", "check_against_measurements": "This method missed its check: for six elements, differences between mean shifts were 0.32 V off, where 0.25 was allowed and predicting no change gives 0.44. That supports a large change's direction, and not its size. The other quantities are unchecked. No measured shift was compared for Ba. No measured shift was compared for Rb.", "limits": "There is no silicon channel, gate metal or fixed charge, and the layer was put at the interface by hand. The potentials have no explicit long-range electrostatics. PET-MAD's energies favour large dipoles more than r²SCAN's do, so it probably exaggerates differences between layers. The slab's free faces can set its gap. The melt's height is fixed by an assumed volume for each oxide, which the added thickness mostly repeats.", "note": "This is one small glass. Its step scatters from glass to glass by 0.6 to 1.2 V, depending on the layer, so only the mean of many is a prediction. A state's shares are as the DFT code divides it among the atoms, and another division would give other shares.", "zero_of_the_shifts": "The blank only adds HfO₂ to HfO₂, which should shift nothing, yet its vacuum step lies 0.26 ± 0.05 V from that of the stack with no layer, for an unknown cause. So the zero of these shifts is unsure by about that much, and those from the blank were mostly more negative than the measured ones.", "threshold_shift_of_all_cells_V": {"mean": -1.419, "standard_error": 0.091, "cells": 123, "mean_from_the_stack_with_no_layer": -1.155}, "r2SCAN": {"vacuum_step_hafnia_less_silica_eV": -1.746, "slab_gap_eV": 2.812, "highest_filled_state_shares": {"O": 0.93, "Si": 0.02, "Hf": 0.0, "Ba": 0.04, "Rb": 0.0}, "lowest_empty_state_shares": {"O": 0.45, "Si": 0.0, "Hf": 0.55, "Ba": 0.0, "Rb": 0.0}, "threshold_shift_V": -0.031, "largest_force_left_eV_per_angstrom": 0.092, "dopants": {"Ba": {"effective_coordination_number": 4.99, "oxygen_bond_angstrom": 2.682, "share_of_its_oxygens_on_Si": 0.65, "share_of_its_oxygens_on_Hf": 0.48}, "Rb": {"effective_coordination_number": 6.83, "oxygen_bond_angstrom": 3.097, "share_of_its_oxygens_on_Si": 0.73, "share_of_its_oxygens_on_Hf": 0.47}}, "Si_O_Si_bridges": 39, "oxygens_on_one_Si": 18, "O_O_bonds": 0}, "structure_from_the_learned_potentials": {"cell_angstrom": [10.5, 10.5, 30.0], "elements": "O O Si O Si Si Si O O O O Si O O O O O O O Si O Si O Si O Si Si O O Si O Si O O O O O Si O O Si O Si Si O O Si O O O O Si Si O O O Si O Si O O O O O O O O Si O Si Si O O O O O Hf O O Hf Hf Hf O O Hf O O O O O Hf O O Hf Hf Hf Hf O O O O O Hf O Hf O O O Hf O O O O O O O Hf Hf Hf Hf Hf O Hf Hf O O O O O O Hf O O Hf O O O Hf O O Hf O O O O O Ba Ba O Rb Ba O Ba O Ba O O Ba Rb", "tags": "101011100100100101101010100100100100001110111010000001001110011101100010112121111111211222211212121111211221211222221111112121111111211112211111111111111111111", "positions_angstrom": [[3.867, 1.416, 9.946], [4.858, 1.587, 7.585], [5.094, 6.974, 9.434], [4.294, 5.002, 6.663], [9.145, 2.347, 13.414], [1.678, 2.349, 19.482], [3.923, 7.873, 14.384], [9.667, 4.363, 6.068], [8.791, 8.791, 8.211], [9.014, 1.022, 12.294], [9.619, 6.216, 7.731], [8.195, 3.984, 6.688], [4.31, 6.428, 10.734], [8.882, 0.385, 5.116], [7.023, 5.058, 6.332], [0.021, 3.14, 13.06], [2.601, 3.229, 5.852], [5.554, 9.766, 17.13], [6.6, 2.198, 9.931], [2.325, 1.642, 5.952], [7.567, 5.895, 15.628], [7.65, 1.052, 5.962], [1.872, 7.538, 10.91], [9.894, 7.629, 8.467], [6.348, 8.21, 12.565], [5.708, 5.776, 6.92], [1.197, 8.036, 6.192], [10.379, 6.869, 12.562], [0.794, 8.129, 7.789], [0.125, 5.529, 6.637], [6.137, 8.112, 9.869], [8.999, 10.402, 8.217], [2.305, 1.253, 7.556], [3.48, 7.9, 12.831], [0.942, 1.291, 5.21], [7.701, 0.554, 7.514], [5.988, 5.991, 8.508], [3.509, 1.893, 8.462], [5.724, 10.383, 11.002], [8.101, 9.331, 11.171], [3.054, 6.769, 11.722], [0.524, 9.231, 5.339], [6.503, 8.975, 11.186], [4.618, 10.439, 16.009], [4.968, 2.031, 12.16], [8.339, 3.732, 8.285], [0.325, 7.815, 11.37], [3.242, 3.494, 8.472], [4.696, 9.592, 7.028], [5.389, 7.23, 6.258], [7.774, 2.646, 5.909], [4.857, 0.524, 6.327], [4.173, 8.086, 6.936], [9.003, 3.448, 10.707], [3.883, 7.493, 8.43], [3.593, 0.827, 5.343], [7.625, 3.562, 9.89], [3.193, 0.555, 16.44], [9.301, 10.398, 11.188], [1.544, 5.079, 7.297], [6.196, 0.616, 5.429], [7.845, 3.319, 13.564], [8.993, 8.029, 18.49], [9.977, 7.328, 10.04], [0.556, 6.672, 5.571], [9.401, 0.482, 9.676], [1.26, 3.636, 20.37], [10.387, 0.167, 5.696], [2.803, 8.039, 6.075], [2.924, 4.26, 7.067], [5.392, 1.461, 10.753], [10.269, 0.291, 7.307], [5.183, 2.723, 21.267], [8.555, 1.011, 22.049], [6.156, 4.556, 23.06], [2.643, 7.535, 15.299], [1.881, 6.302, 24.037], [5.098, 6.355, 21.647], [8.091, 8.684, 16.245], [1.418, 5.632, 20.361], [8.878, 6.785, 16.866], [3.879, 2.524, 16.393], [5.241, 4.163, 16.134], [2.819, 2.852, 18.333], [9.566, 1.054, 23.815], [8.535, 8.036, 22.121], [5.383, 2.163, 17.928], [6.154, 1.056, 23.067], [8.352, 2.804, 24.161], [3.211, 8.054, 23.998], [7.044, 6.308, 22.442], [4.484, 9.369, 14.751], [5.025, 6.728, 14.666], [1.882, 9.8, 24.04], [4.201, 8.14, 22.193], [7.045, 2.805, 22.442], [4.732, 3.242, 19.327], [8.35, 6.298, 24.157], [9.881, 5.932, 20.279], [1.571, 5.856, 18.488], [1.906, 8.958, 18.161], [2.612, 6.141, 22.154], [9.568, 4.554, 23.802], [2.598, 1.108, 20.247], [5.078, 6.541, 19.446], [3.207, 1.052, 23.988], [0.13, 2.796, 23.098], [5.334, 1.275, 15.36], [7.045, 9.806, 22.445], [8.436, 4.576, 22.074], [2.917, 2.836, 22.296], [8.35, 9.8, 24.168], [0.129, 6.301, 23.101], [0.128, 9.8, 23.11], [6.154, 8.056, 23.069], [0.842, 4.549, 24.875], [4.117, 4.568, 22.224], [4.008, 1.05, 22.138], [7.303, 9.273, 17.968], [8.231, 4.79, 19.8], [5.703, 6.042, 16.384], [7.912, 2.777, 20.289], [9.567, 8.054, 23.81], [9.518, 8.036, 20.352], [3.209, 4.556, 23.987], [3.754, 8.042, 20.165], [3.688, 4.915, 20.138], [2.684, 9.78, 22.132], [8.728, 5.006, 17.923], [2.626, 5.365, 12.352], [2.079, 7.246, 17.23], [5.13, 9.869, 21.606], [0.841, 1.054, 24.884], [8.997, 0.953, 19.886], [7.264, 6.492, 20.432], [4.031, 6.498, 17.643], [2.898, 3.295, 14.943], [1.88, 2.801, 24.035], [0.84, 8.048, 24.882], [6.074, 4.689, 19.063], [1.937, 9.452, 20.057], [10.431, 9.929, 20.192], [7.721, 9.695, 20.3], [8.243, 0.578, 18.092], [1.038, 7.764, 20.673], [9.156, 1.476, 14.803], [0.762, 3.938, 10.654], [7.982, 5.804, 12.463], [0.249, 6.837, 16.317], [0.315, 0.142, 16.523], [7.276, 10.087, 14.142], [6.434, 7.248, 18.014], [7.604, 2.857, 16.412], [6.771, 4.718, 10.6], [4.966, 4.109, 13.25], [0.124, 9.465, 11.542], [0.259, 1.724, 19.001], [1.098, 5.053, 14.403], [2.74, 0.471, 12.845]]}, "structure_after_r2SCAN": {"cell_angstrom": [10.5, 10.5, 30.0], "elements": "O O Si O Si Si Si O O O O Si O O O O O O O Si O Si O Si O Si Si O O Si O Si O O O O O Si O O Si O Si Si O O Si O O O O Si Si O O O Si O Si O O O O O O O O Si O Si Si O O O O O Hf O O Hf Hf Hf O O Hf O O O O O Hf O O Hf Hf Hf Hf O O O O O Hf O Hf O O O Hf O O O O O O O Hf Hf Hf Hf Hf O Hf Hf O O O O O O Hf O O Hf O O O Hf O O Hf O O O O O Ba Ba O Rb Ba O Ba O Ba O O Ba Rb", "tags": "101011100100100101101010100100100100001110111010000001001110011101100010112121111111211222211212121111211221211222221111112121111111211112211111111111111111111", "positions_angstrom": [[3.882, 1.415, 9.94], [4.858, 1.587, 7.585], [5.105, 6.986, 9.43], [4.294, 5.002, 6.663], [9.395, 2.307, 13.394], [2.042, 2.376, 19.547], [4.196, 7.911, 14.354], [9.667, 4.363, 6.068], [8.791, 8.791, 8.211], [9.113, 1.007, 12.292], [9.619, 6.216, 7.731], [8.195, 3.984, 6.688], [4.344, 6.393, 10.722], [8.882, 0.385, 5.116], [7.023, 5.058, 6.332], [0.318, 2.988, 12.982], [2.601, 3.229, 5.852], [5.959, 9.798, 16.976], [6.631, 2.222, 9.932], [2.325, 1.642, 5.952], [7.883, 5.894, 15.687], [7.65, 1.052, 5.962], [1.941, 7.518, 10.945], [9.894, 7.629, 8.467], [6.39, 8.251, 12.582], [5.708, 5.776, 6.92], [1.197, 8.036, 6.192], [10.441, 6.916, 12.594], [0.794, 8.129, 7.789], [0.125, 5.529, 6.637], [6.131, 8.134, 9.89], [8.999, 10.402, 8.217], [2.305, 1.253, 7.556], [3.624, 7.866, 12.843], [0.942, 1.291, 5.21], [7.701, 0.554, 7.514], [5.988, 5.991, 8.508], [3.509, 1.893, 8.462], [5.781, 10.425, 11.005], [8.144, 9.325, 11.188], [3.132, 6.756, 11.749], [0.524, 9.231, 5.339], [6.529, 9.005, 11.197], [4.919, 10.493, 15.952], [4.969, 2.101, 12.126], [8.339, 3.732, 8.285], [0.392, 7.815, 11.366], [3.242, 3.494, 8.472], [4.696, 9.592, 7.028], [5.389, 7.23, 6.258], [7.774, 2.646, 5.909], [4.857, 0.524, 6.327], [4.173, 8.086, 6.936], [9.089, 3.44, 10.683], [3.883, 7.493, 8.43], [3.593, 0.827, 5.343], [7.689, 3.561, 9.899], [3.521, 0.582, 16.494], [9.353, 10.383, 11.174], [1.544, 5.079, 7.297], [6.196, 0.616, 5.429], [8.181, 3.379, 13.592], [9.339, 8.042, 18.502], [10.034, 7.32, 10.042], [0.556, 6.672, 5.571], [9.414, 0.477, 9.67], [1.654, 3.66, 20.458], [10.387, 0.167, 5.696], [2.803, 8.039, 6.075], [2.924, 4.26, 7.067], [5.41, 1.488, 10.739], [10.269, 0.291, 7.307], [5.58, 2.742, 21.313], [8.977, 1.02, 22.091], [6.57, 4.564, 23.097], [2.978, 7.523, 15.339], [2.296, 6.31, 24.074], [5.51, 6.359, 21.69], [8.475, 8.678, 16.245], [1.806, 5.66, 20.407], [9.223, 6.763, 16.914], [4.165, 2.57, 16.432], [5.499, 4.225, 16.137], [3.166, 2.883, 18.391], [9.981, 1.061, 23.852], [8.951, 8.032, 22.166], [5.723, 2.209, 17.937], [6.569, 1.063, 23.104], [8.767, 2.811, 24.198], [3.625, 8.062, 24.035], [7.458, 6.316, 22.479], [4.694, 9.438, 14.694], [5.351, 6.811, 14.664], [2.296, 9.807, 24.078], [4.613, 8.148, 22.236], [7.459, 2.812, 22.479], [5.101, 3.255, 19.37], [8.765, 6.305, 24.194], [10.263, 5.949, 20.295], [1.955, 5.84, 18.535], [2.27, 8.93, 18.202], [3.024, 6.154, 22.201], [9.983, 4.562, 23.839], [2.95, 1.122, 20.286], [5.459, 6.547, 19.483], [3.621, 1.059, 24.025], [0.544, 2.803, 23.136], [5.594, 1.354, 15.32], [7.459, 9.813, 22.482], [8.853, 4.588, 22.108], [3.319, 2.841, 22.345], [8.764, 9.807, 24.205], [0.543, 6.309, 23.138], [0.543, 9.807, 23.147], [6.568, 8.063, 23.106], [1.256, 4.556, 24.912], [4.526, 4.58, 22.264], [4.418, 1.057, 22.185], [7.66, 9.276, 17.928], [8.614, 4.788, 19.837], [6.004, 6.093, 16.376], [8.279, 2.777, 20.353], [9.981, 8.062, 23.848], [9.883, 8.039, 20.367], [3.623, 4.563, 24.024], [4.147, 8.051, 20.216], [4.075, 4.941, 20.176], [3.09, 9.792, 22.171], [9.104, 4.986, 17.964], [2.715, 5.35, 12.39], [2.429, 7.227, 17.256], [5.537, 9.879, 21.655], [1.256, 1.062, 24.921], [9.37, 0.948, 19.919], [7.675, 6.504, 20.471], [4.394, 6.532, 17.691], [3.11, 3.311, 15.018], [2.295, 2.808, 24.072], [1.254, 8.056, 24.919], [6.456, 4.699, 19.119], [2.312, 9.45, 20.093], [10.809, 9.932, 20.187], [8.115, 9.698, 20.374], [8.603, 0.571, 18.132], [1.41, 7.781, 20.738], [9.417, 1.439, 14.787], [0.871, 3.956, 10.635], [8.1, 5.831, 12.441], [0.586, 6.788, 16.364], [0.619, 0.133, 16.556], [7.568, 10.003, 14.163], [6.788, 7.276, 18.033], [7.882, 2.883, 16.376], [6.854, 4.72, 10.636], [5.126, 4.137, 13.247], [0.183, 9.459, 11.512], [0.611, 1.78, 19.061], [1.238, 4.976, 14.423], [2.714, 0.723, 13.005]]}, "run_times": ["melt and quench of 2 cells with the learned potential PET-MAD, 64 runs (159 atoms): 1,761 to 6,635 s each on 4 vCPUs (AMD EPYC, Intel Xeon).", "r²SCAN relaxation, 123 runs (159 atoms): 126 to 4,817 s each on 16 vCPUs (AMD EPYC, Intel Xeon).", "HSE06 single point, 4 runs (159 atoms): 655 to 1,001 s each on 16 vCPUs (Intel Xeon)."]}